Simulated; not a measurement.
{"formula": "VPd4Ag", "space_group": "Pmmm", "property": "altermagnetism and spin splitting", "method": {"name": "r²SCAN", "program": "dft", "known_error": "Its classing of a given order agreed with a second analysis for all 137 antiferromagnets in our tests, so it is as sure as the calculated order and structure."}, "notes": ["The remaining notes are on the crystal's structure and ground state.", "r²SCAN can give a metal moments that are too large, or that the real one lacks, and can choose the wrong order."], "values": {"is_altermagnet": false, "largest_spin_moment_within_a_sphere_μB": 1.55}, "structure": {"cell": {"a": 2.774, "b": 3.916, "c": 8.306}, "sites": [["V", "1a", 0, 0, 0], ["Pd", "2q", 0, 0, 0.3224], ["Pd", "2t", 0.5, 0.5, 0.1589], ["Ag", "1h", 0.5, 0.5, 0.5]], "relaxed_in": "r²SCAN", "starting_structure": "a calculated one from the Alexandria database"}, "ground_state": {"method": "r²SCAN", "program": "dft", "energy_above_hull_meV_per_atom": 31, "magnetic_order": "antiferromagnetic"}, "notes_on_the_results": {"notes": ["In the calculated order, spins are opposed in all of the V–V pairs at 2.77 Å and in all at 3.92 Å. The real crystal's pattern can be another.", "It isn't an altermagnet, since a translation takes one spin's atoms to the other's, which makes the two spins' bands the same at every k-point. None of the orders that were searched is one."]}}